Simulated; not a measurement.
{"formula": "Sr3ZnAl3", "space_group": "C2/m", "property": "electric field gradients and quadrupole couplings", "method": {"name": "r²SCAN", "program": "dft", "known_error": "In our tests on 74 crystals, 83 quadrupole couplings of various elements lay typically 10% from the measured ones, and within 25% four times in five, though small ones can be far off."}, "notes": ["The gradients are for atoms at rest. Vzz is the tensor's principal value of largest size. A coupling is the size of eQVzz/h, for the isotope's tabulated quadrupole moment Q (Stone, IAEA, INDC(NDS)-0833, 2021). A site's number counts its element's sites in the structure's order."], "caution": "Some of these results are doubtful; see the notes after them.", "structure": {"cell": {"a": 12.407, "b": 4.281, "c": 16.179, "beta": 107.44}, "sites": [["Sr", "4i", 0.0039, 0, 0.3868], ["Sr", "4i", 0.1202, 0, 0.9229], ["Sr", "4i", 0.2398, 0, 0.2339], ["Zn", "4i", 0.2966, 0, 0.6235], ["Al", "4i", 0.2988, 0, 0.4642], ["Al", "4i", 0.41, 0, 0.9231], ["Al", "4i", 0.4701, 0, 0.7706]], "relaxed_in": "r²SCAN", "starting_structure": "a calculated one from the Alexandria database"}, "values": {"sites": {"Sr1": {"Vzz_1e21_V_per_m2": 3.45, "asymmetry": 0.4, "isotope": "87Sr", "quadrupole_coupling_size_MHz": 25.5, "highest_NQR_line_MHz": 4.19}, "Sr2": {"Vzz_1e21_V_per_m2": 2.18, "asymmetry": 0.72, "isotope": "87Sr", "quadrupole_coupling_size_MHz": 16.1, "highest_NQR_line_MHz": 2.57}, "Sr3": {"Vzz_1e21_V_per_m2": 1.35, "asymmetry": 0.35, "isotope": "87Sr", "quadrupole_coupling_size_MHz": 9.96, "highest_NQR_line_MHz": 1.64}, "Zn": {"Vzz_1e21_V_per_m2": -3.79, "asymmetry": 0.58, "isotope": "67Zn", "quadrupole_coupling_size_MHz": 11.2, "highest_NQR_line_MHz": 3.17}, "Al1": {"Vzz_1e21_V_per_m2": 1.69, "asymmetry": 0.99, "isotope": "27Al", "quadrupole_coupling_size_MHz": 6.0, "highest_NQR_line_MHz": 1.59}, "Al2": {"Vzz_1e21_V_per_m2": 2.85, "asymmetry": 0.15, "Vzz_axis": "along b", "isotope": "27Al", "quadrupole_coupling_size_MHz": 10.1, "highest_NQR_line_MHz": 3.02}, "Al3": {"Vzz_1e21_V_per_m2": 2.73, "asymmetry": 0.1, "Vzz_axis": "along b", "isotope": "27Al", "quadrupole_coupling_size_MHz": 9.66, "highest_NQR_line_MHz": 2.89}}}, "ground_state": {"method": "r²SCAN", "program": "dft", "energy_above_hull_meV_per_atom": 43, "magnetic_order": "none"}, "notes_on_the_results": {"notes": ["By Löwdin's projections, Al1's p orbital along the axis of Vzz holds 0.81 electrons, and the two across it 0.93 each on average; Al2's p orbital along the axis of Vzz holds 0.69 electrons, and the two across it 0.82 each on average; Al3's p orbital along the axis of Vzz holds 0.70 electrons, and the two across it 0.90 each on average. These counts move charge from anions to cations, so they compare only between sites with like neighbours, and to about 0.03 electron. In our tests an imbalance of under 0.2 electron followed the gradient poorly.", "At Sr1, Sr2, Sr3 and Zn, a coarser mesh of k-points may change the gradient by up to a quarter, or by 0.04 × 10²¹ V/m² where it is small.", "Where the asymmetry is near 1, Vzz's sign and axis say little."]}, "run_times": {"this_property": ["r²SCAN single point with electric field gradients, 2 runs (14 atoms): 12 s (225 k-points) and 23 s (500 k-points) on 16 vCPUs (AMD EPYC).", "r²SCAN single point (14 atoms, 225 k-points): 16 s on 16 vCPUs (AMD EPYC).", "Together these used 14 vCPU-minutes."]}}